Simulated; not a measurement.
{"material": "P2₁ HfZrO₄(10-2) on monolayer WSe₂", "what": "A dielectric film's permittivity, and the inverse capacitance of its ideal interface, calculated in r²SCAN+rVV10", "check_against_measurements": "The interface capacitance from this method failed its check against measurements, so it is only an ideal, abrupt interface's and shouldn't be taken for a real device's. On six measured capacitors it did worse than guessing, being about 60 m²/F too low for two of amorphous Al₂O₃, for which sapphire stood in, and from 7 too low to 9 too high for the others. The permittivities were far better than guessing, but also missed the bars that were set beforehand: the static one through a few crystals with soft modes, and the electronic one narrowly.", "cell": {"method": "Both lattices are from r²SCAN+rVV10 in VASP, and the channel is strained to fit the film. This is the pair's smallest fit, whose faces needn't be those that would grow. The learned potential PET-MAD, with D3's dispersion, relaxed 32 placings and chose the endings and how the two lie, on a thicker channel that was then cut to one layer. r²SCAN+rVV10 in our DFT code then relaxed the stack to 0.01 eV/Å, within any symmetry that it nearly had, and with the channel's furthest plane of atoms held where that potential left it. The DFT runs have no spin. It wasn't searched for unstable modes, and nothing tests whether the two would react.", "film": {"bulk_lattice_lengths_A": [5.039, 5.06, 5.247], "atoms": 240, "thickness_between_outer_atoms_A": 22.8, "plane_at_the_interface_before_relaxing": "4 O and 2 Zr and 2 Hf"}, "channel": {"bulk_lattice_lengths_A": [3.299, 3.299, 13.083], "atoms": 36, "thickness_between_outer_atoms_A": 3.3, "plane_at_the_interface_before_relaxing": "12 Se", "strain_in_the_plane": "+2.2% and −0.6%"}, "shortest_distance_across": "2.77 Å, from the channel's Se to the film's O"}, "warnings": ["The film is one ordered cell that stands in for an alloy, and its face is named on that cell's axes.", "The film meets the channel with a bare cut of its crystal, whose atoms lack neighbours. A real, passivated face may lie further off, and each Å of vacuum adds 11.3 m²/F."], "definitions": "The permittivity is along the film's normal. For a film of thickness t, 1/C per area is t/(ε ε₀) plus this one interface's inverse capacitance, and a capacitor's other interface adds its own. t counts from where the film would begin if all its atoms had the density of its middle, and each Å by which that plane is moved into the film adds 11.29/ε m²/F. A negative value only means that the film acts thinner than t. The added oxide thickness is the same quantity in Å of SiO₂. The channel's quantum capacitance is left out, and is a further term in series, which can be far larger. Here t counts from 2.10 Å above the channel's highest atom. Our DFT code's own output counts t from the input's dielectric_boundary, midway between the two sides, so it prints another value.", "with_relaxed_ions": {"method": "r²SCAN+rVV10, on 3×3 k-points with 0.026 eV of Fermi–Dirac smearing. A charged sheet over the film draws in 3×10¹² electrons per cm², and the values come from a straight line through the potential's change in the film. The ions relax in its field, at 0 K, with the film free along its normal and in shear but clamped in its plane. Constant forces cancel those that the first relaxation left.", "program": "Our DFT code (PAW, 500 eV)", "known_error": "The permittivity was a median of 4% from measurements at room temperature, on 39 crystals, but four of the five measured above 30 came out 18 to 110% too high. The inverse capacitance failed its check, and in trials on about 40 stacks a thicker film, a tighter relaxation or an electrode's finer k-mesh moved it by up to 0.8 m²/F, but for one that then fell into another structure.", "errors_from_the_lines_bend_and_any_leak_alone": {"permittivity": 0.1, "inverse_capacitance_m2_per_F": 0.04}, "static_permittivity": 20.8, "inverse_interface_capacitance_m2_per_F": 7.0, "added_oxide_thickness_A": 2.4}, "with_frozen_ions": {"method": "r²SCAN+rVV10, on 3×3 k-points with 0.026 eV of Fermi–Dirac smearing. A charged sheet over the film draws in 3×10¹² electrons per cm², and the values come from a straight line through the potential's change in the film. The ions are frozen.", "program": "Our DFT code (PAW, 500 eV)", "known_error": "The permittivity was 5% too high on average, against 36 measured crystals. This inverse capacitance wasn't compared with measurements. A k-mesh twice as fine moved it by up to 0.3 m²/F on ten electrodes. VASP repeated it within 0.5 on five of the six stacks that had a value in both codes.", "errors_from_the_lines_bend_and_any_leak_alone": {"permittivity": 0.003, "inverse_capacitance_m2_per_F": 0.02}, "electronic_permittivity": 4.85, "inverse_interface_capacitance_m2_per_F": 9.2, "added_oxide_thickness_A": 3.2}, "bulk_crystal": {"method": "The dielectric response of the film's bulk crystal in r²SCAN+rVV10, along the film's normal, at 0 K and in a fixed cell", "program": "our DFT code", "known_error": "Against measurements, the electronic value was 5% too high on average (41 crystals). The static one was a median of 5% off (43), but up to 60% too high where a mode is soft, and over three times too high in rutile.", "pressure_at_this_lattice_GPa": 0.3, "static_permittivity": 20.7, "electronic_permittivity": 4.86}, "structure": {"about": "As relaxed above. The first 240 atoms are the film's.", "cell_in_the_plane_A": [[10.121, 0.0], [0.0, 11.362]], "symbols": "Hf O Zr O O O O O O Zr O Hf Hf O Zr O O O O O O Zr O Hf Hf O Zr O O O O O O Zr O Hf Hf O Zr O O O O O O Zr O Hf Hf O Zr O O O O O O Zr O Hf Hf O Zr O O O O O O Zr O Hf Hf O Zr O O O O O O Zr O Hf Hf O Zr O O O O O O Zr O Hf Hf O Zr O O O O O O Zr O Hf Hf O Zr O O O O O O Zr O Hf Hf O Zr O O O O O O Zr O Hf Hf O Zr O O O O O O Zr O Hf Hf O Zr O O O O O O Zr O Hf Hf O Zr O O O O O O Zr O Hf Hf O Zr O O O O O O Zr O Hf Hf O Zr O O O O O O Zr O Hf Hf O Zr O O O O O O Zr O Hf Hf O Zr O O O O O O Zr O Hf Hf O Zr O O O O O O Zr O Hf Hf O Zr O O O O O O Zr O Hf Se W Se Se W Se Se W Se Se W Se Se W Se Se W Se Se W Se Se W Se Se W Se Se W Se Se W Se Se W Se", "positions_A": "5.54 9.62 33.65; 1.61 8.27 34.48; 2.42 4.01 33.87; 1.39 2.46 34.52; 1.19 5.59 33.71; 3.67 5.74 33.54; 1.65 11.23 33.53; 4.20 11.30 33.43; 4.17 3.27 33.13; 5.37 1.56 33.09; 4.09 8.52 32.78; 2.41 7.21 32.98; 4.98 5.09 32.13; 1.62 3.70 32.04; 2.78 10.97 31.84; 1.54 9.10 31.97; 1.42 1.20 31.38; 3.93 1.30 31.17; 1.20 6.57 31.30; 3.73 6.64 31.11; 4.43 10.22 30.77; 4.99 8.26 30.75; 4.31 3.99 30.49; 2.61 2.78 30.44; 5.18 0.52 29.68; 1.91 10.75 29.75; 2.51 6.39 29.41; 1.83 4.48 29.42; 1.27 8.10 29.12; 3.79 8.19 28.92; 1.32 2.07 28.91; 3.85 2.18 28.73; 4.37 5.79 28.48; 5.08 3.88 28.47; 4.39 10.82 28.15; 2.55 9.70 28.17; 5.07 7.46 27.36; 1.82 6.32 27.37; 2.55 1.94 27.06; 1.86 11.38 27.06; 1.29 3.64 26.76; 3.82 3.74 26.59; 1.29 8.96 26.60; 3.82 9.05 26.43; 4.39 1.31 26.14; 5.08 10.76 26.12; 4.36 6.37 25.82; 2.54 5.22 25.82; 5.08 3.00 25.04; 1.84 1.86 25.04; 2.55 8.82 24.74; 1.86 6.91 24.72; 1.30 10.53 24.43; 3.82 10.62 24.26; 1.28 4.49 24.26; 3.82 4.59 24.10; 4.39 8.21 23.82; 5.07 6.29 23.79; 4.37 1.90 23.49; 2.56 0.76 23.49; 5.09 9.89 22.71; 1.84 8.75 22.71; 2.54 4.36 22.41; 1.86 2.44 22.38; 1.28 6.06 22.10; 3.81 6.16 21.94; 1.29 0.03 21.94; 3.83 0.12 21.77; 4.39 3.74 21.48; 5.08 1.83 21.46; 4.37 8.79 21.16; 2.55 7.65 21.16; 5.08 5.43 20.37; 1.83 4.28 20.38; 2.55 11.25 20.08; 1.86 9.34 20.06; 1.29 1.60 19.77; 3.82 1.69 19.59; 1.29 6.91 19.61; 3.82 7.01 19.44; 4.38 10.63 19.13; 5.08 8.71 19.13; 4.35 4.32 18.83; 2.54 3.19 18.84; 5.08 0.95 18.03; 1.85 11.19 18.05; 2.55 6.77 17.73; 1.84 4.86 17.72; 1.31 8.48 17.46; 3.85 8.58 17.28; 1.26 2.46 17.28; 3.80 2.55 17.07; 4.37 6.17 16.79; 5.05 4.26 16.79; 4.42 11.26 16.45; 2.63 10.13 16.52; 5.14 7.87 15.75; 1.79 6.67 15.70; 2.46 2.37 15.45; 1.88 0.43 15.44; 1.20 4.00 15.09; 3.74 4.09 14.91; 1.39 9.35 15.01; 3.94 9.45 14.81; 4.07 1.56 14.22; 5.28 11.06 14.37; 4.17 6.93 14.16; 2.46 5.57 14.07; 4.97 3.46 13.26; 1.57 2.13 13.41; 2.81 9.12 13.13; 1.66 7.37 13.04; 1.65 10.75 12.76; 4.15 10.81 12.67; 1.16 4.89 12.66; 3.73 5.06 12.49; 3.98 8.27 11.75; 4.96 6.64 12.30; 4.17 2.45 11.75; 3.01 1.05 12.49; 0.48 9.62 33.65; 6.67 8.27 34.48; 7.48 4.01 33.87; 6.46 2.46 34.52; 6.25 5.59 33.71; 8.73 5.74 33.54; 6.71 11.23 33.53; 9.26 11.30 33.43; 9.23 3.27 33.13; 0.31 1.56 33.09; 9.15 8.52 32.78; 7.48 7.21 32.98; 10.04 5.09 32.13; 6.68 3.70 32.04; 7.84 10.97 31.84; 6.60 9.10 31.97; 6.48 1.20 31.38; 8.99 1.30 31.17; 6.26 6.57 31.30; 8.79 6.64 31.11; 9.49 10.22 30.77; 10.05 8.26 30.75; 9.37 3.99 30.49; 7.67 2.78 30.44; 0.12 0.52 29.68; 6.97 10.75 29.75; 7.57 6.39 29.41; 6.89 4.48 29.42; 6.33 8.10 29.12; 8.85 8.19 28.92; 6.38 2.07 28.91; 8.91 2.18 28.73; 9.43 5.79 28.48; 10.14 3.88 28.47; 9.45 10.82 28.15; 7.61 9.70 28.17; 10.13 7.46 27.36; 6.88 6.32 27.37; 7.61 1.94 27.06; 6.92 11.38 27.06; 6.35 3.64 26.76; 8.88 3.74 26.59; 6.35 8.96 26.60; 8.88 9.05 26.43; 9.45 1.31 26.14; 10.14 10.76 26.12; 9.42 6.37 25.82; 7.60 5.22 25.82; 10.14 3.00 25.04; 6.90 1.86 25.04; 7.61 8.82 24.74; 6.92 6.91 24.72; 6.36 10.53 24.43; 8.88 10.62 24.26; 6.34 4.49 24.26; 8.88 4.59 24.10; 9.45 8.21 23.82; 10.13 6.29 23.79; 9.43 1.90 23.49; 7.62 0.76 23.49; 10.15 9.89 22.71; 6.90 8.75 22.71; 7.60 4.36 22.41; 6.92 2.44 22.38; 6.35 6.06 22.10; 8.87 6.16 21.94; 6.35 0.03 21.94; 8.89 0.12 21.77; 9.45 3.74 21.48; 10.14 1.83 21.46; 9.43 8.79 21.16; 7.61 7.65 21.16; 10.13 5.43 20.37; 6.89 4.28 20.38; 7.61 11.25 20.08; 6.92 9.34 20.06; 6.35 1.60 19.77; 8.88 1.69 19.59; 6.35 6.91 19.61; 8.88 7.01 19.44; 9.44 10.63 19.13; 10.14 8.71 19.13; 9.41 4.32 18.83; 7.60 3.19 18.84; 10.14 0.94 18.03; 6.91 11.19 18.06; 7.61 6.77 17.73; 6.90 4.86 17.72; 6.38 8.47 17.47; 8.91 8.58 17.28; 6.32 2.46 17.28; 8.86 2.55 17.07; 9.43 6.17 16.79; 10.11 4.26 16.79; 9.48 11.26 16.45; 7.70 10.13 16.53; 0.07 7.87 15.75; 6.85 6.66 15.71; 7.52 2.37 15.45; 6.94 0.43 15.44; 6.27 4.01 15.10; 8.80 4.07 14.90; 6.45 9.35 15.03; 9.00 9.45 14.82; 9.12 1.54 14.21; 0.23 11.06 14.35; 9.23 6.93 14.17; 7.52 5.57 14.07; 10.02 3.43 13.25; 6.63 2.13 13.41; 7.87 9.09 13.15; 6.69 7.37 13.08; 6.70 10.71 12.77; 9.20 10.78 12.65; 6.22 4.91 12.66; 8.80 5.04 12.48; 8.96 8.17 11.73; 10.03 6.62 12.29; 9.23 2.37 11.73; 8.04 1.02 12.49; 8.79 3.77 6.01; 8.78 5.67 7.66; 8.80 3.79 9.32; 8.79 9.46 6.01; 8.80 0.01 7.66; 8.79 9.49 9.30; 7.11 6.62 6.00; 7.11 8.53 7.66; 7.09 6.62 9.32; 5.42 3.75 6.01; 5.43 5.66 7.64; 5.42 3.78 9.32; 7.10 0.94 6.03; 7.11 2.85 7.68; 7.12 0.94 9.34; 5.42 9.46 6.01; 5.42 11.34 7.69; 5.43 9.45 9.34; 3.73 6.61 6.01; 3.74 8.52 7.67; 3.75 6.59 9.30; 2.05 3.76 6.01; 2.06 5.65 7.67; 2.05 3.76 9.35; 3.74 0.93 6.02; 3.73 2.83 7.68; 3.70 0.90 9.31; 2.05 9.44 6.00; 2.03 11.34 7.65; 2.05 9.45 9.33; 0.37 6.61 6.02; 0.36 8.53 7.67; 0.36 6.60 9.30; 0.36 0.94 6.00; 0.36 2.84 7.67; 0.38 0.93 9.32"}, "run_times": ["structure search with the learned potential PET-MAD and D3 (312 atoms): 746 s on 16 vCPUs (AMD EPYC).", "r²SCAN+rVV10 relaxation of the stack in our DFT code (276 atoms): 1,356 s on 32 vCPUs (AMD EPYC).", "r²SCAN+rVV10 gating of the stack with frozen ions in our DFT code (276 atoms): 1,528 s on 60 vCPUs (Intel Xeon).", "r²SCAN+rVV10 gating of the stack with relaxed ions in our DFT code (276 atoms): 14,693 s on 60 vCPUs (Intel Xeon).", "r²SCAN+rVV10 dielectric response of the bulk crystal in our DFT code (12 atoms): 72 s on 16 vCPUs (AMD EPYC)."]}